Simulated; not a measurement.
{"formula": "SrYCuTe3", "space_group": "P2_1/m", "property": "electric field gradients and quadrupole couplings", "method": {"name": "r²SCAN+rVV10", "program": "dft", "known_error": "In our tests on 74 crystals, 83 quadrupole couplings of various elements lay typically 10% from the measured ones, and within 25% four times in five, though small ones can be far off."}, "notes": ["The gradients are for atoms at rest. Vzz is the tensor's principal value of largest size. A coupling is the size of eQVzz/h, for the isotope's tabulated quadrupole moment Q (Stone, IAEA, INDC(NDS)-0833, 2021). A site's number counts its element's sites in the structure's order.", "Spin–orbit coupling is left out, which can move the gradients at and beside Te. In our tests it moved some heavy elements' by next to nothing, and Bi's in Bi₂Se₃ by over half.", "The remaining notes are on the crystal's structure and ground state.", "r²SCAN+rVV10 puts Cu's and Ag's filled d levels too high, so such a compound's gap is typically 0.6 to 1.1 eV too narrow, and can close."], "structure": {"cell": {"a": 9.071, "b": 4.318, "c": 9.628, "beta": 103.74}, "sites": [["Sr", "2e", 0.1855, 0.25, 0.2452], ["Y", "2e", 0.674, 0.25, 0.1634], ["Cu", "2e", 0.0746, 0.25, 0.577], ["Te", "2e", 0.0977, 0.25, 0.8628], ["Te", "2e", 0.5643, 0.25, 0.8312], ["Te", "2e", 0.7755, 0.25, 0.484]], "relaxed_in": "r²SCAN+rVV10", "starting_structure": "a calculated one from the Alexandria database"}, "values": {"sites": {"Sr": {"Vzz_1e21_V_per_m2": -1.66, "asymmetry": 0.66, "isotope": "87Sr", "quadrupole_coupling_size_MHz": 12.2, "highest_NQR_line_MHz": 1.96}, "Y": {"Vzz_1e21_V_per_m2": -1.32, "asymmetry": 0.19}, "Cu": {"Vzz_1e21_V_per_m2": 1.51, "asymmetry": 0.02, "Vzz_axis": "towards a neighbouring Te", "isotope": "63Cu", "quadrupole_coupling_size_MHz": 8.04, "highest_NQR_line_MHz": 4.02}, "Te1": {"Vzz_1e21_V_per_m2": 9.54, "asymmetry": 0.06}, "Te2": {"Vzz_1e21_V_per_m2": -3.21, "asymmetry": 0.74}, "Te3": {"Vzz_1e21_V_per_m2": -15.7, "asymmetry": 0.48}}}, "ground_state": {"method": "r²SCAN+rVV10", "program": "dft", "energy_above_hull_meV_per_atom": 15, "magnetic_order": "none"}, "notes_on_the_results": {"notes": ["By Löwdin's projections, Cu's d orbitals hold 9.84 electrons, and dxy + dx²−y² − (dxz + dyz)/2 − dz² is 0.00, with z along the axis of Vzz. These counts move charge from anions to cations, so they compare only between sites with like neighbours, and to about 0.03 electron. A positive imbalance makes Vzz more positive, but uneven p orbitals, which aren't counted, often outweigh it.", "The remaining notes are on the crystal's structure and ground state.", "The crystal lies 15 meV per atom above another structure of this formula, one from our own calculations in space group Cmcm."]}, "run_times": {"this_property": ["r²SCAN+rVV10 single point with electric field gradients (12 atoms, 100 k-points): 14 s on 16 vCPUs (AMD EPYC).", "r²SCAN+rVV10 single point (12 atoms, 100 k-points): 20 s on 16 vCPUs (AMD EPYC).", "Together these used 9.1 vCPU-minutes."]}}